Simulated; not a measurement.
{"subject": "A step of wet etching: the Si–H bond of Si(OSiH₃)(SiH₃)₂–H, attacked in water by HO₂⁻, as an oxidant, with 3 further water molecules", "context": "The cluster is a free molecule that stands for one site of silicon's native oxide, with no lattice to hold it. The etchant is met in the SC-1 clean. Clusters and etchants are crossed systematically, so this needn't be a workable etch, and one step's rate isn't a film's etch rate.", "cluster_smiles": "[SiH3]O[Si:1]([SiH3])([SiH3])[H:2]", "etchant_smiles": "[O-:3][OH:4]", "numbered_atoms": "1 is the centre, 2 leaves it, and 3 or an atom like it attacks, and parts from 4. Protons on N, O, S and halogens are free to move, so the names are of the starting forms.", "total_charge": -1, "method": {"search": "A learned potential (OrbMol-v2), with a correction for the solvent that we fitted to DFT, searched at random for the complexes, intermediates and saddles, with protons passing directly or by way of the other molecules. It kept only paths on which the named etchant breaks the named bond, though a water may bind the centre too, and which leave the cluster's other bonds whole. So an attack by another of the molecules, on another bond or on a capping group may be faster. Most of that search ran on a quicker network that we taught to copy the potential, which then refined the lowest. All structures are closed shells, so no path by way of radicals, or of the solid's own electrons and holes, was searched.", "structures_and_vibrations": "B3LYP-D4 in PySCF, in a C-PCM continuum of water with SMD's radii (but at least 2 Å for metals), then converged the lowest candidates, followed each saddle downhill to both its ends by relaxations in short steps, and gave the vibrations, by differences of its forces. Its basis is def2-SVP on H to F, and def2-TZVP on heavier atoms without the main groups' f functions, with diffuse functions on N, chalcogens and halogens. Every structure, vibration and energy here is from DFT or beyond. ", "energies": "Final energies are single points by PySCF, in the def2-TZVPD basis with density fitting, in SMD's continuum of water at 25 °C, with SMD18's radii for Br and I and at least 2 Å for each metal. Elements past Kr have def2's scalar-relativistic core potentials, and there is no other relativity, no spin–orbit coupling and no counterpoise correction. The second continuum is C-PCM, with 1.2 times the van der Waals radii (1.32 Å for H, and at least 2.4 Å for metals) and no surface tensions. The values in a vacuum are on the same structures. There most ions with two or more negative charges don't bind their last electrons, which only the basis holds in. CCSD(T) is a composite estimate of its basis limit in a vacuum, with ωB97M-V's solvation energy added: Hartree–Fock in quadruple zeta, MP2's correlation extrapolated from triple and quadruple zeta (both by PySCF), and Psi4's DLPNO-CCSD(T) less its local MP2 in triple zeta, with its normal cut-offs, but for a tight one on pairs and looser ones on triples. The bases are jun-cc-pV(n+d)Z for H, B to F and Al to Cl, cc-pwCVnZ for the d block, and aug-cc-pwCVnZ less its highest diffuse shell for the heavier p block, with core potentials from Cu on. The d block's outer cores and the heavier p block's d shells are correlated, and other cores are frozen. On 14 small reactions of ours, the local approximation was 0.014 eV (0.6% of their mean size) from canonical CCSD(T) on average, and at most 0.04 eV (3%), and bound every complex a little too weakly.", "charges_and_bond_orders": "Charges, Wiberg's bond orders (both in intrinsic atomic orbitals) and frontier levels are ωB97M-V's in SMD. Atoms are numbered by their lines in that point's own structure, and angles are in degrees.", "free_energies": "A free energy adds to each method's energy the zero-point and thermal terms of a rigid rotor and harmonic oscillator, with Grimme's free-rotor entropy for soft modes, at 1 mol/L. Each state is the lowest arrangement that was found for it, with no symmetry number or entropy of conformers, so values are for one bond. Changes of conformer and of hydrogen bonds, the moves of protons away from an intermediate's centre or within the reactants' and products' complexes, and a metal's uptake of water are all taken to be fast.", "barriers_and_rates": "The barrier is the largest rise in free energy along the path, from the separate reactants, their complex, or any intermediate that is reached before that rise's top. B3LYP-D4, with estimated thermal terms, judges which minima off the path are so reached. But where such a minimum seemed deep enough to raise the barrier, and its way in lay within about 30 kJ/mol of that top, ωB97M-V at 25 °C settles it for all methods. Every method's barrier is along the path that is lowest by ωB97M-V, which needn't be its own lowest. Rates are Eyring's, with no tunnelling or recrossing. The continuum is that of pure water at 25 °C at every temperature, which is a rough stand-in for a hot or concentrated bath, and its own entropy is counted in the energy. Bringing molecules together costs a gas's entropy here, so a barrier from the separate reactants probably grows too fast with temperature, by roughly 15 kJ/mol in 100 K, and these rates give no reliable activation energy."}, "known_errors": "These calculations missed their check against measurements, in every method. On 31 measured rates of molecules in water, ωB97M-V's barriers are 13 kJ/mol (17%) off on average, which is over a hundredfold in rate. It orders 49 of 53 clearly different pairs of molecules' rates rightly, but its differences are about as far off as the measured ones are large. Against 19 etch rates of Si, Ge and their compounds, each taken as one site's barrier, it's 27 kJ/mol (30%) off, and orders only 16 of 21 clear pairs rightly, so it doesn't predict selectivities. Its 22 activation energies are 30 kJ/mol (51%) too low on average. No molecule tested an oxidation, fluoride's attack on Si, or any bond of Si or Ge but Si–O, and nothing tested HfO₂, ZrO₂, a low-k film or any III–V compound but AlN. For Si–Si and Si–H bonds, ωB97M-V's barriers are 4 kJ/mol (5%) off on average against five etch rates of silicon, in baths with no oxidant. In our oxidations by peroxides, ωB97M-V is on average 14 kJ/mol (about 12% of the barrier) above CCSD(T) at 100 highest saddles whose O–O is over 1.7 Å, by up to 49, but on average level with it at 292 shorter ones. So a barrier with a long O–O is probably too high, and its choice between two mechanisms with unlike O–O lengths is unreliable. The products' complex is the lowest oxidised form that was found, which may lie further steps beyond the last saddle. In our own tests, three new searches in place of the one, with an earlier and less thorough way of following them up, moved 102 barriers by 4 kJ/mol (6%) on average, 13 of them by over 10, and by at most 26. Converging and vibrating the structures again in a triple-zeta basis on every atom moved 21 smaller cases' barriers by 1.2 kJ/mol (1.4%) on average, and by at most 4. The forces leave out the grid's response. Adding it, on a finer grid, moved 34 structures' free energies by 0.3 kJ/mol on average (0.4% of a typical barrier), and by at most 3.", "separate_reactants": {"about": "The zero of every level is the cluster alone at 1 mol/L, and the etchant together with its waters at 1 mol/L, each in the continuum. The etchant's waters are arranged as in a further search, for forms with fewer hydrogen bonds, whose softer vibrations lower the free energy. ", "cluster": {"centre": "Si3", "centre's_charge": 0.69, "centre's_neighbours": [{"atoms": "Si3–H9", "group": "H, which leaves", "length_ang": 1.487, "bond_order": 0.92, "charge": -0.14}, {"atoms": "Si3–O2", "group": "O(Si)", "length_ang": 1.66, "bond_order": 0.72, "charge": -1.01, "hydrogen_bonds_accepted": 0, "angle_from_the_leaving_atom": 107}, {"atoms": "Si3–Si4", "group": "SiH₃", "length_ang": 2.354, "bond_order": 0.96, "charge": 0.35, "angle_from_the_leaving_atom": 109}, {"atoms": "Si3–Si5", "group": "SiH₃", "length_ang": 2.353, "bond_order": 0.96, "charge": 0.36, "angle_from_the_leaving_atom": 110}], "highest_filled_eV": -9.36, "lowest_empty_eV": 0.817}, "etchant_with_its_waters": {"molecules": "HO₂⁻ + 3 H₂O", "highest_filled_eV": -8.871, "imaginary_modes_counted_as_real_per_cm": ["54i"]}}, "mechanism": "oxidation in several steps", "lowest_path_found": [{"point": "the reactants' complex", "molecules": "Si₄H₁₀O + HO₂⁻ + 3 H₂O", "free_energy_at_25_C_kJ_per_mol": {"ωB97M-V": 34.6, "PBE0-D3(BJ)": 35.1, "r²SCAN-D4": 33.4, "LC-ωPBE-D3(BJ)": 36.9, "ωB97M-V in C-PCM": 42.1}, "energy_without_thermal_terms_by_ωB97M-V_kJ_per_mol": -28.3, "centre": "Si3", "centre's_charge": 0.65, "centre's_neighbours": [{"atoms": "Si3–H6", "group": "H, which leaves", "length_ang": 1.491, "bond_order": 0.92, "charge": -0.14}, {"atoms": "Si3–O2", "group": "O(Si)", "length_ang": 1.675, "bond_order": 0.7, "charge": -0.99, "hydrogen_bonds_accepted": 1, "angle_from_the_leaving_atom": 108}, {"atoms": "Si3–Si4", "group": "SiH₃", "length_ang": 2.348, "bond_order": 0.97, "charge": 0.39, "angle_from_the_leaving_atom": 109}, {"atoms": "Si3–Si5", "group": "SiH₃", "length_ang": 2.352, "bond_order": 0.97, "charge": 0.37, "angle_from_the_leaving_atom": 108}], "imaginary_modes_counted_as_real_per_cm": ["17i"]}, {"point": "held point 1", "what": "No lower saddle was found for this part, in which Si3–O8 forms. In its place this is the structure relaxed with Si3–O7 held apart, from which DFT falls to this part's other end when it's let go. But that descent doesn't close the held bond, and stops with those atoms still 2.88 Å apart.", "force_left_on_that_bond_eV_per_ang": 0.15, "free_energy_at_25_C_kJ_per_mol": {"ωB97M-V": 34.7, "PBE0-D3(BJ)": 41.4, "r²SCAN-D4": 34.7, "LC-ωPBE-D3(BJ)": 42.6, "ωB97M-V in C-PCM": 32.6}, "energy_without_thermal_terms_by_ωB97M-V_kJ_per_mol": -35.0, "centre": "Si3", "centre's_charge": 0.68, "centre's_neighbours": [{"atoms": "Si3–H6", "group": "H, which leaves", "length_ang": 1.48, "bond_order": 0.92, "charge": -0.14}, {"atoms": "Si3–O2", "group": "O(Si)", "length_ang": 1.685, "bond_order": 0.66, "charge": -1.02, "hydrogen_bonds_accepted": 0, "angle_from_the_leaving_atom": 104}, {"atoms": "Si3–Si4", "group": "SiH₃", "length_ang": 2.351, "bond_order": 0.96, "charge": 0.35, "angle_from_the_leaving_atom": 115}, {"atoms": "Si3–Si5", "group": "SiH₃", "length_ang": 2.341, "bond_order": 0.96, "charge": 0.37, "angle_from_the_leaving_atom": 113}, {"atoms": "Si3–O7", "group": "OH(O)", "length_ang": 3.765, "bond_order": 0, "charge": -0.46, "hydrogen_bonds_accepted": 1, "angle_from_the_leaving_atom": 63}]}, {"point": "intermediate 1", "what": "an adduct", "molecules": "Si₄H₁₁O₃⁻ + 3 H₂O", "free_energy_at_25_C_kJ_per_mol": {"ωB97M-V": 6.5, "PBE0-D3(BJ)": 15.5, "r²SCAN-D4": 10.5, "LC-ωPBE-D3(BJ)": 14.6, "ωB97M-V in C-PCM": 1.6}, "energy_without_thermal_terms_by_ωB97M-V_kJ_per_mol": -73.1, "centre": "Si3", "centre's_charge": 0.71, "centre's_neighbours": [{"atoms": "Si3–H6", "group": "H, which leaves", "length_ang": 1.49, "bond_order": 0.88, "charge": -0.17}, {"atoms": "Si3–O2", "group": "O(Si)", "length_ang": 1.835, "bond_order": 0.46, "charge": -1.03, "hydrogen_bonds_accepted": 1, "angle_from_the_leaving_atom": 90}, {"atoms": "Si3–Si4", "group": "SiH₃", "length_ang": 2.365, "bond_order": 0.94, "charge": 0.31, "angle_from_the_leaving_atom": 123}, {"atoms": "Si3–Si5", "group": "SiH₃", "length_ang": 2.357, "bond_order": 0.94, "charge": 0.32, "angle_from_the_leaving_atom": 119}, {"atoms": "Si3–O8", "group": "O(O)", "length_ang": 1.902, "bond_order": 0.43, "charge": -0.54, "hydrogen_bonds_accepted": 1, "angle_from_the_leaving_atom": 81}]}, {"point": "saddle 1", "what": "Between the two ends of its descents, H6–O7 forms, Si3–H6 breaks and O7–O8 breaks.", "unstable_mode_per_cm": "646i", "that_mode_mostly_changes": ["H6–O7", "O7–O8"], "free_energy_at_25_C_kJ_per_mol": {"ωB97M-V": 68.1, "PBE0-D3(BJ)": 56.1, "r²SCAN-D4": 19.5, "LC-ωPBE-D3(BJ)": 95.3, "ωB97M-V in C-PCM": 61.0}, "energy_without_thermal_terms_by_ωB97M-V_kJ_per_mol": -9.4, "centre": "Si3", "centre's_charge": 0.86, "centre's_neighbours": [{"atoms": "Si3–H6", "group": "H, which leaves", "length_ang": 1.639, "bond_order": 0.5, "charge": -0.17}, {"atoms": "Si3–O2", "group": "O(Si)", "length_ang": 1.72, "bond_order": 0.57, "charge": -1.01, "hydrogen_bonds_accepted": 1, "angle_from_the_leaving_atom": 161}, {"atoms": "Si3–Si4", "group": "SiH₃", "length_ang": 2.355, "bond_order": 0.92, "charge": 0.31, "angle_from_the_leaving_atom": 90}, {"atoms": "Si3–Si5", "group": "SiH₃", "length_ang": 2.353, "bond_order": 0.92, "charge": 0.31, "angle_from_the_leaving_atom": 88}, {"atoms": "Si3–O7", "group": "O(O)", "length_ang": 1.717, "bond_order": 0.62, "charge": -0.56, "hydrogen_bonds_accepted": 1, "angle_from_the_leaving_atom": 62}], "other_changing_bonds": [{"atoms": "H6–O7", "length_ang": 1.718, "bond_order": 0.21}, {"atoms": "O7–O8", "length_ang": 1.708, "bond_order": 0.7}]}, {"point": "the products' complex", "molecules": "Si₄H₉O₂⁻ + 4 H₂O", "free_energy_at_25_C_kJ_per_mol": {"ωB97M-V": -433.9, "PBE0-D3(BJ)": -430.6, "r²SCAN-D4": -433.9, "LC-ωPBE-D3(BJ)": -431.7, "ωB97M-V in C-PCM": -435.7}, "energy_without_thermal_terms_by_ωB97M-V_kJ_per_mol": -505.4, "centre": "Si3", "centre's_charge": 1.08, "centre's_neighbours": [{"atoms": "Si3–H6", "group": "H(O), which leaves", "length_ang": 2.782, "bond_order": 0, "charge": 0.37}, {"atoms": "Si3–O2", "group": "O(Si)", "length_ang": 1.673, "bond_order": 0.68, "charge": -1.01, "hydrogen_bonds_accepted": 0}, {"atoms": "Si3–Si4", "group": "SiH₃", "length_ang": 2.359, "bond_order": 0.91, "charge": 0.3}, {"atoms": "Si3–Si5", "group": "SiH₃", "length_ang": 2.363, "bond_order": 0.9, "charge": 0.28}, {"atoms": "Si3–O7", "group": "O", "length_ang": 1.606, "bond_order": 0.92, "charge": -1.02, "hydrogen_bonds_accepted": 2}], "imaginary_modes_counted_as_real_per_cm": ["30i"]}], "barrier": {"at_25_C_kJ_per_mol": {"ωB97M-V": 68.1, "PBE0-D3(BJ)": 56.1, "r²SCAN-D4": 34.7, "LC-ωPBE-D3(BJ)": 95.3, "ωB97M-V in C-PCM": 61.0}, "range_over_the_methods_kJ_per_mol": 60.6, "that_range_as_percent_of_ωB97M-V's_barrier": 89, "by_ωB97M-V_it_runs": "from the separate reactants to saddle 1", "its_parts_by_ωB97M-V_kJ_per_mol": {"energy_in_a_vacuum": -94.7, "the_continuum": 85.3, "zero_point_energy": 11.0, "thermal_enthalpy": -6.0, "minus_T_times_entropy": 72.4}, "the_same_rise_by_the_structures'_B3LYP-D4_kJ_per_mol": 65.9}, "rates": [{"celsius": 25, "barrier_by_ωB97M-V_kJ_per_mol": 68.1, "log10_of_the_rate_per_second_with_1_mol_per_L_of_etchant": {"ωB97M-V": 0.9, "PBE0-D3(BJ)": 3.0, "r²SCAN-D4": 6.7, "LC-ωPBE-D3(BJ)": -3.9, "ωB97M-V in C-PCM": 2.1}, "log10_of_the_dilute_rate_constant_from_the_separate_reactants_by_ωB97M-V_L_per_mol_s": 0.9}, {"celsius": 80, "barrier_by_ωB97M-V_kJ_per_mol": 80.4, "log10_of_the_rate_per_second_with_1_mol_per_L_of_etchant": {"ωB97M-V": 1.0, "PBE0-D3(BJ)": 2.8, "r²SCAN-D4": 6.1, "LC-ωPBE-D3(BJ)": -3.1, "ωB97M-V in C-PCM": 2.0}}], "net_reaction": {"about": "That bond's reaction with the neutral reagent, between separate molecules in the continuum with no explicit water, each at 1 mol/L but for water, which is pure. The path's own products may differ from these, as by taking up water. Against eight measured equilibria, ωB97M-V's net reactions are 28 kJ/mol (109%) too favourable for the four in which HF replaces a borate's OH, and 6 (47%) off on average for the rest.", "smiles": "OO + [SiH3]O[SiH]([SiH3])[SiH3] >> O + O[Si]([SiH3])([SiH3])O[SiH3]", "free_energy_at_25_C_kJ_per_mol": {"ωB97M-V": -431.1, "PBE0-D3(BJ)": -423.4, "r²SCAN-D4": -426.7, "LC-ωPBE-D3(BJ)": -431.0, "CCSD(T)": -441.8, "ωB97M-V in C-PCM": -428.7}, "energy_without_thermal_terms_by_ωB97M-V_kJ_per_mol": -448.7}, "starts_in_the_search": 8211, "series": ["Si–H, with SiH₃ or OSiH₃ on the centre, in which what changes is the number of OSiH₃ groups on the centre", "Si(OSiH₃)(SiH₃)₂–H with each etchant"], "structures_ang": {"the separate cluster": ["Si -1.988 0.115 1.607", "O -0.361 0.259 1.408", "Si 0.910 0.146 0.347", "Si 0.977 -1.999 -0.621", "Si 0.717 1.803 -1.314", "H -2.421 -1.257 1.243", "H -2.692 1.095 0.742", "H -2.300 0.384 3.029", "H 2.152 0.371 1.133", "H 2.162 -2.101 -1.514", "H 1.068 -3.056 0.421", "H -0.248 -2.240 -1.430", "H 0.690 3.165 -0.717", "H -0.537 1.604 -2.089", "H 1.871 1.711 -2.247"], "the reactants' complex": ["Si 1.581 -2.572 0.852", "O 1.355 -0.982 0.429", "Si 1.993 0.063 -0.713", "Si 2.360 2.150 0.299", "Si 0.560 0.177 -2.575", "H 3.300 -0.500 -1.159", "O -0.888 0.109 1.788", "O -1.776 0.142 0.624", "O -1.828 -2.296 -0.369", "O -1.950 2.684 0.005", "O -4.173 -0.017 1.699", "H 1.309 -3.449 -0.311", "H 0.653 -2.872 1.962", "H 2.985 -2.763 1.289", "H 3.225 2.007 1.501", "H 3.034 3.045 -0.679", "H 1.074 2.771 0.705", "H -0.577 1.101 -2.338", "H 0.022 -1.178 -2.875", "H 1.329 0.660 -3.753", "H -0.061 -0.245 1.401", "H -1.210 -2.319 -1.114", "H -1.774 -1.357 -0.009", "H -1.852 1.705 0.232", "H -1.046 2.993 -0.153", "H -4.398 0.886 1.965", "H -3.250 0.057 1.298"], "held point 1": ["Si 2.945 2.846 1.177", "O 1.833 2.227 0.142", "Si 0.778 0.930 -0.069", "Si -0.686 1.075 1.764", "Si 2.011 -1.059 -0.035", "H 0.155 1.202 -1.384", "O -0.847 -1.982 -1.816", "O -0.853 -1.265 -0.537", "O -2.103 -0.101 -3.475", "O -2.923 0.327 -0.818", "O -1.166 -3.193 1.198", "H 3.991 3.543 0.391", "H 2.300 3.815 2.099", "H 3.569 1.764 1.980", "H 0.167 1.328 2.963", "H -1.478 -0.151 2.026", "H -1.616 2.231 1.643", "H 1.857 -1.863 -1.281", "H 3.474 -0.774 0.080", "H 1.652 -1.908 1.130", "H 0.103 -2.138 -1.969", "H -1.556 -0.813 -3.075", "H -2.572 0.234 -2.682", "H -2.150 -0.310 -0.671", "H -3.710 -0.159 -0.531", "H -1.057 -2.438 0.532", "H -2.117 -3.369 1.218"], "intermediate 1": ["Si 0.144 -2.840 1.254", "O 0.112 -1.208 1.212", "Si 0.686 0.131 0.096", "Si -0.783 -0.528 -1.636", "Si 2.895 -0.687 0.025", "H 0.330 1.138 1.134", "O 1.511 1.456 -2.231", "O 1.172 1.713 -0.841", "O -0.990 3.325 -0.798", "O -2.171 -0.134 2.272", "O -3.040 1.792 0.402", "H -1.053 -3.338 1.980", "H 0.141 -3.424 -0.115", "H 1.355 -3.343 1.958", "H -1.322 0.591 -2.458", "H -1.957 -1.270 -1.090", "H -0.124 -1.472 -2.587", "H 3.770 0.005 -0.965", "H 2.944 -2.143 -0.299", "H 3.557 -0.539 1.355", "H 2.481 1.370 -2.202", "H -1.279 3.455 -1.714", "H -0.178 2.754 -0.866", "H -1.329 -0.536 1.945", "H -1.931 0.299 3.105", "H -2.662 1.149 1.040", "H -2.277 2.283 0.023"], "saddle 1": ["Si -2.525 -1.112 0.438", "O -0.974 -0.639 0.724", "Si 0.533 -0.879 -0.070", "Si 0.611 -3.216 -0.354", "Si 2.004 -0.132 1.607", "H 1.764 -0.719 -1.139", "O 0.269 0.050 -1.489", "O -1.301 0.699 -1.671", "O 1.739 2.461 -1.511", "O -0.942 1.895 2.018", "O -0.845 3.098 -0.493", "H -2.984 -1.916 1.602", "H -2.613 -1.967 -0.773", "H -3.431 0.052 0.307", "H -0.295 -3.985 0.550", "H 1.997 -3.709 -0.110", "H 0.255 -3.610 -1.749", "H 3.248 -0.955 1.542", "H 1.504 -0.208 3.010", "H 2.423 1.280 1.369", "H -1.277 0.766 -2.641", "H 1.293 1.584 -1.542", "H 2.416 2.362 -0.825", "H -0.897 2.417 1.183", "H -0.966 0.973 1.693", "H -1.109 2.252 -0.944", "H 0.103 3.158 -0.730"], "the products' complex": ["Si -0.563 0.459 2.799", "O 0.583 -0.300 1.895", "Si 0.868 -0.744 0.308", "Si 3.197 -0.509 0.017", "Si 0.191 -3.001 0.137", "H -1.606 0.044 -0.691", "O 0.037 0.170 -0.719", "O -2.610 0.041 -0.683", "O -2.593 2.809 -0.129", "O 0.192 2.799 -0.531", "O 0.348 -0.190 -3.345", "H -0.547 1.920 2.547", "H -0.258 0.207 4.227", "H -1.915 -0.070 2.484", "H 3.619 -0.969 -1.336", "H 3.971 -1.303 1.013", "H 3.619 0.915 0.156", "H -1.262 -3.144 0.445", "H 0.406 -3.530 -1.240", "H 0.932 -3.896 1.072", "H -2.719 1.849 -0.298", "H -1.626 2.929 -0.263", "H -0.285 -0.880 -3.589", "H 0.180 1.798 -0.626", "H 0.460 3.131 -1.400", "H -2.848 -0.461 0.111", "H 0.229 -0.076 -2.359"]}, "run_times": ["search by a learned potential (OrbMol-v2) plus a model of solvation (27 atoms): 637 s on 32 vCPUs (Intel Xeon).", "convergence of saddles, with the descents to their ends, by B3LYP-D4 in C-PCM water, in PySCF, 2 runs (27 atoms): 748 to 768 s each on 8 vCPUs (AMD EPYC).", "relaxation of the lowest candidates by B3LYP-D4 in C-PCM water, in PySCF, 3 runs (27 atoms): 371 to 598 s each on 8 vCPUs (AMD EPYC).", "vibrations by B3LYP-D4 in C-PCM water, in PySCF, 7 runs (15 to 27 atoms): 168 to 1,395 s each on 16 vCPUs (AMD EPYC, Intel Xeon).", "search by a learned potential (OrbMol-v2) plus a model of solvation, 3 runs (12 to 16 atoms): 137 to 329 s each on 16 vCPUs (AMD EPYC).", "relaxation of the lowest candidates by B3LYP-D4 in C-PCM water, in PySCF, 5 runs (3 to 16 atoms): 17 to 224 s each on 4 vCPUs (AMD EPYC).", "vibrations by B3LYP-D4 in C-PCM water, in PySCF, 3 runs (3 to 12 atoms): 7 to 170 s each on 4 vCPUs (AMD EPYC).", "search by a learned potential (OrbMol-v2) plus a model of solvation, 2 runs (3 to 4 atoms): 10 to 60 s each on 4 vCPUs (AMD EPYC).", "def2-TZVPD single points in PySCF, in four functionals in SMD water, and in ωB97M-V also in C-PCM and a vacuum, 10 runs (3 to 27 atoms): 18 to 1,337 s each on 4 vCPUs (AMD EPYC, Intel Xeon)."]}